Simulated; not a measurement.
{"material": "amorphous Si₇₉C₂₁ at 2.414 g/cm³", "nominal_atomic_percent": {"C": 21.0, "Si": 79.0}, "how_its_cells_were_made": "Learned potentials (NEPs) cooled 6 melts of about 100 atoms (starting temperature 2800 to 3200 K) at 6.1 to 7.1 K/ps, at the stated density. Of several coolings of each, the amorphous one of lowest energy was annealed by the learned potential PET-MAD. The amorphous ones were 5 from the NEP fitted to PBEsol. VASP, in r²SCAN+rVV10 without spin, then relaxed each glass's atoms at 0 K. Springs hindered gas molecules from forming while it was hot. The density is an input. So fast a quench leaves far more dangling bonds than a real film has, and the composition may really crystallise or unmix.", "remarks": ["Some of these results are doubtful; see the notes after them."], "cell": "Number 1 of 5. One cell's values scatter about the glass's.", "atoms_in_the_cell": {"C": 21, "Si": 79}, "structure": {"method": "A learned potential's quench, last relaxed in r²SCAN+rVV10 by our DFT code.", "cubic_cell_side_angstrom": 11.934, "positions_angstrom": {"C": [[8.24, 2.2, 6.16], [6.99, 1.65, 0.08], [7.54, 8.75, 3.79], [10.09, 4.35, 3.06], [8.38, 11.32, 1.71], [0.86, 3.06, 2.41], [6.42, 7.29, 1.27], [7.91, 4.4, 0.89], [5.95, 4.58, 10.98], [9.64, 7.42, 2.0], [7.74, 11.65, 4.55], [4.95, 3.02, 1.68], [7.38, 5.61, 3.54], [10.01, 2.05, 1.09], [7.71, 2.35, 3.06], [7.89, 6.37, 10.44], [10.33, 9.95, 4.0], [10.56, 1.41, 4.12], [11.07, 4.89, 0.3], [8.98, 3.3, 10.28], [6.93, 4.18, 8.17]], "Si": [[10.43, 4.7, 4.91], [11.09, 0.57, 0.4], [0.2, 8.37, 11.44], [8.25, 5.67, 5.2], [6.33, 3.37, 0.41], [3.09, 10.0, 7.04], [3.38, 11.82, 8.57], [3.64, 2.19, 7.98], [11.29, 2.41, 5.63], [11.02, 8.59, 2.81], [1.14, 6.2, 7.1], [5.47, 5.66, 3.76], [7.6, 4.6, 9.85], [5.71, 9.3, 4.01], [9.54, 7.26, 10.34], [0.76, 6.56, 3.15], [4.87, 7.6, 2.63], [6.06, 8.95, 0.43], [8.28, 1.32, 1.51], [10.92, 2.66, 2.67], [8.08, 7.99, 5.49], [0.87, 4.09, 0.72], [11.04, 9.82, 7.36], [4.01, 4.57, 2.21], [1.79, 9.53, 0.89], [5.97, 11.66, 3.66], [11.46, 11.54, 4.08], [6.51, 7.63, 7.23], [5.36, 9.48, 6.33], [4.64, 4.69, 5.73], [4.76, 10.96, 10.22], [4.85, 2.33, 5.38], [0.42, 9.34, 9.24], [11.54, 6.06, 10.77], [2.06, 1.5, 2.54], [10.72, 5.79, 1.96], [10.54, 2.94, 9.2], [8.22, 4.17, 2.69], [8.57, 10.39, 3.48], [2.61, 5.85, 0.61], [9.27, 11.33, 7.79], [3.72, 1.77, 0.88], [3.84, 9.26, 11.55], [9.49, 10.81, 0.26], [0.42, 4.76, 8.92], [3.29, 7.17, 10.47], [2.3, 4.62, 5.7], [1.76, 2.39, 6.09], [10.28, 8.69, 5.52], [7.27, 11.11, 6.34], [5.81, 2.11, 3.2], [9.94, 8.49, 0.37], [9.54, 3.67, 0.1], [6.8, 9.82, 10.24], [7.82, 7.29, 2.6], [0.76, 11.56, 1.97], [4.53, 5.26, 9.87], [9.78, 1.72, 7.27], [11.66, 6.74, 5.26], [6.59, 1.36, 6.69], [8.6, 1.43, 4.46], [7.6, 7.87, 9.27], [7.7, 3.9, 6.55], [8.53, 11.4, 10.05], [1.99, 2.59, 11.24], [2.54, 7.68, 2.12], [1.06, 11.64, 8.84], [5.49, 0.42, 0.05], [6.97, 5.88, 0.07], [5.58, 5.47, 7.73], [6.53, 10.9, 1.53], [1.86, 4.42, 3.37], [6.1, 2.44, 8.65], [0.14, 1.34, 10.32], [2.98, 1.01, 4.69], [2.65, 3.81, 9.41], [2.21, 8.03, 8.37], [0.85, 11.1, 6.37], [7.77, 1.72, 10.31]]}}, "density": {"method": "It's an input.", "g_per_cm3": 2.41}, "pressure": {"method": "The static pressure at that density, in r²SCAN+rVV10 by our DFT code.", "known_error": "It was within 1.5 GPa of VASP's in 19 films. It depends on the quench, and isn't a prediction of a deposited film's stress.", "gpa": -4.4}, "thermal_conductivity": {"method": "Calculated by the harmonic theory of Allen and Feldman, in r²SCAN+rVV10 without spin, by our plane-wave PAW DFT code. That relaxed the cell's atoms again at its volume, to 0.003 eV/Å, and found its force constants by perturbation theory, at 500 eV and the k-point (¼, ¼, ¼). They were interpolated to 4×4×4 wavevectors, with the long-ranged forces of the Born charges. A mode's diffusivity sums its couplings to the others by the heat flux, and we gave that sum's delta function a Gaussian's standard deviation of 1.2 meV, which is four spacings of the lower half of the modes. The modes have Bose–Einstein statistics, and the structure is frozen at every temperature. Anharmonicity, the long free paths of sound waves, any electrons' heat and a film's interfaces are left out.", "known_error": "It failed its check, and can read far too low. For 17 films of silicon nitride, silicon and carbon at room temperature, it gave a median 0.7 of the measured value, and 0.4 to 1.0 for eight in ten. It told them apart no better than one constant does. Hydrogenated silicon came out at a third of the measured value, and a bulk diamond-like carbon at under a tenth. Three carbon films read 0.8 to 1.5 at room temperature, and 0.4 to 0.9 at 100 K.", "cautions": ["Some of these results are doubtful; see the notes after them."], "at_300_k_w_per_m_k": 0.794, "along_x_y_and_z_at_300_k_w_per_m_k": [0.763, 0.866, 0.754], "by_temperature_w_per_m_k": {"100 K": 0.423, "150 K": 0.59, "200 K": 0.692, "250 K": 0.754, "300 K": 0.794, "400 K": 0.84, "500 K": 0.863, "600 K": 0.877}, "notes_on_the_results": {"cautions": ["In this cell, halving or doubling the Gaussian changes the value at 100 K by 17%."]}}, "dielectric_response": {"method": "Perturbation theory in r²SCAN+rVV10 by our DFT code, on a shifted 2×2×2 mesh, with the ions' part from the harmonic modes at Γ. One soft mode can dominate that part in a cell.", "known_error": "These weren't checked against measurements, and defect levels in a quenched cell's gap can inflate them. In 16 cells the electronic constant was a median 7% above that of a method in VASP, and the static one 11%.", "electronic_dielectric_constant": 15.7, "static_dielectric_constant": 18.2, "mean_born_charges_e": {"C": -3.21, "Si": 0.85}}, "notes_on_the_results": {"remarks": ["1 of the 6 melts ended with crystallites or stacked layers, and is left out."]}, "run_times": ["r²SCAN+rVV10 relaxation, perturbation theory with a field and Allen–Feldman sums in our DFT code (100 atoms): 750 s on 16 vCPUs (AMD EPYC)."]}